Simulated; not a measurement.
{"material": "Sr₀.₅Ca₀.₅Zr₀.₂₅Ti₀.₇₅O₃/KTa₀.₅Sb₀.₅O₃ on Sr₀.₅Ca₀.₅Zr₀.₂₅Ti₀.₇₅O₃(001)", "family": "junctions of perovskite oxides", "design": {"substrate": "Sr0.5Ca0.5Zr0.25Ti0.75O3", "face": "001", "first": "Sr0.5Ca0.5Zr0.25Ti0.75O3", "second": "KTa0.5Sb0.5O3"}, "junction": "Sr₀.₅Ca₀.₅Zr₀.₂₅Ti₀.₇₅O₃/KTa₀.₅Sb₀.₅O₃ on Sr₀.₅Ca₀.₅Zr₀.₂₅Ti₀.₇₅O₃(001)", "structure": "perovskite", "substrate": "Sr₀.₅Ca₀.₅Zr₀.₂₅Ti₀.₇₅O₃", "face": "(001)", "method": {"program": "dft", "version": "0.2.0 for most permittivities and relaxations of superlattices", "settings": "PAW at 520 eV. Each layer is relaxed in r²SCAN as a strained bulk crystal. Its band edges are those of a dielectric-dependent hybrid, which is PBE0 with its share of exact exchange set once to the inverse of the layer's electronic permittivity in r²SCAN. r²SCAN adds the shifts from a finer k-mesh and from spin–orbit coupling. The potentials at the atoms of an r²SCAN superlattice line up the two layers, whose middles are held while the interfaces relax, and the barriers are the mean of its two interfaces'."}, "check_against_measurements": {"summary": "The barrier for holes was compared with five measured junctions (Schafranek et al., 2011; Treske et al., 2015; Baniecki et al., 2017; Kim et al., 2019; Hoffmann et al., 2026), which are too few for a verdict. Two of the five are photoemission values that their authors think 0.3 and 0.4 eV too small, and two more junctions were left out since laboratories disagree. Its mean error was 0.58 eV in a value, more than the measured values' mean size of 0.34 eV, and 0.43 eV in a change between two junctions, which beats predicting no change (0.73 eV) only through one of the five. Two barriers calculated as 1.1 eV were measured as 0.16 and 0.30 eV, and one calculated as −0.54 eV as 0.15 eV. HSE06, which hadn't been chosen beforehand, did better on the same five, with 0.37 eV in a value and 0.16 eV in a change. The barrier for electrons did worse than predicting no change, with a mean error of 1.2 eV on six junctions, whose values were derived from valence offsets and gaps, or from tunnelling fits that their authors call underestimates (Kim et al., 2017 and 2019; Cho et al., 2021). Alloys and the gaps are unchecked.", "properties": {"barrier for holes": {"bar": "missed, with too few cases, an error in a change of 0.43 eV, against a bar of 0.35 and 0.73 for predicting no change, and an error in a value of 0.58 eV, against a bar of 0.17", "least_change_taken_as_resolved": "0.75 eV"}}, "failed": {"barrier for electrons": "an error in a change of 0.83 eV, against a bar of 0.13 and 0.27 for predicting no change"}}, "warnings": "An alloy is one small ordered cell, the interfaces are undoped, and the atoms don't vibrate. Whether a layer could be grown, or would relax its strain, separate or take another structure, is untested. Each bulk layer keeps a centre of inversion, so a ferroelectric is calculated unpolarised. The superlattice's free planes can polarise. In five junctions with a titanate, barring their moves in the plane changed the r²SCAN line-up by up to 0.05 eV. Relaxed in the DFT code's r²SCAN, eleven alloys' lattice constants lay from 0.1% below to 0.8% above the interpolated ones, so an alloy's strains can be out by that much. Two B cations in equal amounts are in rock-salt order, whose gap may be far from a random alloy's. The layers share an AO plane at one interface and a BO₂ plane at the other, and the barriers are the mean of the two. Those planes leave no charge even where the cations' valences differ, so any electron gas is left out.", "definitions": "The barrier for electrons is the second layer's conduction edge less the first's, and that for holes is the first's valence edge less the second's. Of the four methods, the last is the result, and the only one that the check against measurements speaks of. The substrate only sets the lattice in the plane. Strain is positive under tension, against a lattice that in an alloy is interpolated linearly between calculated ones.", "barriers_from_the_first_layer_into_the_second_eV": {"r²SCAN": {"electrons": 0.852, "holes": 0.282}, "HSE06": {"electrons": 0.74, "holes": 0.376}, "dielectric-dependent hybrid": {"electrons": 0.929, "holes": 0.678}, "that hybrid with spin–orbit coupling": {"electrons": 0.918, "holes": 0.675}}, "calculated_alignment": "straddling (type I)", "layers": [{"material": "Sr₀.₅Ca₀.₅Zr₀.₂₅Ti₀.₇₅O₃", "is_an_ordered_model_of_an_alloy": true, "strains_along_the_cell_vectors_in_the_plane_percent": [0.0, 0.0], "principal_strains_in_the_plane_percent": [0.0, 0.0], "strain_along_the_growth_percent": 0.52, "mean_bonds_A": {"Zr–O": 2.074, "Ti–O": 1.969}, "mean_B_O_B_angles_degrees": {"in the plane": 159.1, "across the plane": 159.4}, "electronic_permittivity_r2scan": 5.24, "share_of_exact_exchange": 0.191, "orbitals_of_the_edges_r2scan": {"valence": {"O 2p": 0.993}, "conduction": {"O 2p": 0.015, "Ti 3d": 0.98}}, "gap_eV": {"r²SCAN": 2.55, "HSE06": 3.66, "dielectric-dependent hybrid": 3.86, "that hybrid with spin–orbit coupling": 3.859}, "structure_before_relaxing_A": {"symbols": ["O", "O", "O", "O", "O", "O", "O", "O", "O", "O", "O", "O", "Zr", "Ti", "Ti", "Ti", "Sr", "Ca", "Sr", "Ca"], "cell": [[5.532, 0.0, 0.0], [0.0, 5.532, 0.0], [0.0, 0.0, 7.824]], "positions": [[1.2447, 1.5213, -0.195586], [4.0107, 1.2447, 0.195586], [1.5213, 4.2873, -0.195586], [4.2873, 4.0107, 0.195586], [0.27662, 0.0, 1.956], [2.48938, 2.766, 1.956], [1.2447, 1.5213, 4.107586], [4.0107, 1.2447, 3.716414], [1.5213, 4.2873, 4.107586], [4.2873, 4.0107, 3.716414], [-0.27662, 0.0, 5.868], [3.04262, 2.766, 5.868], [0.0, 0.0, 0.0], [2.766, 2.766, 0.0], [0.0, 0.0, 3.912], [2.766, 2.766, 3.912], [2.766, 0.0, 1.956], [0.0, 2.766, 1.956], [2.766, 0.0, 5.868], [0.0, 2.766, 5.868]]}, "structure_after_relaxing_A": {"symbols": ["O", "O", "O", "O", "O", "O", "O", "O", "O", "O", "O", "O", "Zr", "Ti", "Ti", "Ti", "Sr", "Ca", "Sr", "Ca"], "cell": [[5.532, 0.0, 0.0], [0.0, 5.532, 0.0], [-0.010543, 0.015067, 7.864908]], "positions": [[1.141928, 1.718811, 7.501921], [3.830894, 1.160158, -0.063656], [1.690564, 4.386909, 7.928564], [4.37953, 3.828256, 0.362987], [0.148606, 0.345129, 2.038392], [2.51247, 2.540867, 1.987452], [1.245387, 1.524246, 4.250619], [4.041127, 1.289842, 4.00134], [1.48033, 4.257225, 3.863568], [4.27607, 4.022821, 3.614289], [5.372852, -0.330062, 5.826516], [3.008987, 3.0062, 5.877456], [0.0, 0.0, 0.0], [2.766, 2.766, 0.0], [-0.005271, 0.007533, 3.932454], [2.760729, 2.773533, 3.932454], [2.831222, -0.034526, 2.019244], [0.10762, 2.734472, 2.074047], [2.690236, 0.049593, 5.845664], [-0.118163, 2.812595, 5.790862]]}}, {"material": "KTa₀.₅Sb₀.₅O₃", "is_an_ordered_model_of_an_alloy": true, "strains_along_the_cell_vectors_in_the_plane_percent": [-1.65, -1.65], "principal_strains_in_the_plane_percent": [-1.65, -1.65], "strain_along_the_growth_percent": 0.52, "mean_bonds_A": {"Ta–O": 1.971, "Sb–O": 1.969}, "mean_B_O_B_angles_degrees": {"in the plane": 180.0, "across the plane": 180.0}, "electronic_permittivity_r2scan": 4.12, "share_of_exact_exchange": 0.243, "orbitals_of_the_edges_r2scan": {"valence": {"O 2p": 1.0}, "conduction": {"O 2s": 0.213, "O 2p": 0.134, "Ta 6s": 0.009, "Ta 5d": 0.264, "Sb 5s": 0.378}}, "gap_eV": {"r²SCAN": 3.685, "HSE06": 4.776, "dielectric-dependent hybrid": 5.467, "that hybrid with spin–orbit coupling": 5.453}, "structure_before_relaxing_A": {"symbols": ["O", "O", "O", "O", "O", "O", "O", "O", "O", "O", "O", "O", "Ta", "Sb", "Sb", "Ta", "K", "K", "K", "K"], "cell": [[5.532, 0.0, 0.0], [0.0, 5.532, 0.0], [0.0, 0.0, 8.033962]], "positions": [[1.2447, 1.5213, -0.200873], [4.0107, 1.2447, 0.200873], [1.5213, 4.2873, -0.200873], [4.2873, 4.0107, 0.200873], [0.276567, 0.0, 2.008491], [2.489433, 2.766, 2.008491], [1.2447, 1.5213, 4.217854], [4.0107, 1.2447, 3.816108], [1.5213, 4.2873, 4.217854], [4.2873, 4.0107, 3.816108], [-0.276567, 0.0, 6.025472], [3.042567, 2.766, 6.025472], [0.0, 0.0, 0.0], [2.766, 2.766, 0.0], [0.0, 0.0, 4.016981], [2.766, 2.766, 4.016981], [2.766, 0.0, 2.008491], [0.0, 2.766, 2.008491], [2.766, 0.0, 6.025472], [0.0, 2.766, 6.025472]]}, "structure_after_relaxing_A": {"symbols": ["O", "O", "O", "O", "O", "O", "O", "O", "O", "O", "O", "O", "Ta", "Sb", "Sb", "Ta", "K", "K", "K", "K"], "cell": [[5.532, 0.0, 0.0], [0.0, 5.532, 0.0], [0.000233, 0.0, 7.995552]], "positions": [[1.384945, 1.385029, 7.995558], [4.146964, 1.384703, -1e-05], [1.385269, 4.147297, 7.995563], [4.147288, 4.146971, -6e-06], [3.5e-05, -6.4e-05, 1.997106], [2.766082, 2.765936, 2.00067], [1.381081, 1.381297, 3.997766], [4.150828, 1.380971, 3.997782], [1.381405, 4.151029, 3.99777], [4.151153, 4.150703, 3.997787], [5.532198, 6.4e-05, 5.998446], [2.766152, 2.766064, 5.994882], [-0.0, 0.0, 0.0], [2.766, 2.766, -0.0], [0.000117, 0.0, 3.997776], [2.766117, 2.766, 3.997776], [2.766043, -3.3e-05, 1.998894], [7.4e-05, 2.765967, 1.998882], [2.76619, 3.3e-05, 5.996659], [0.00016, 2.766033, 5.99667]]}}], "superlattice": {"thicknesses_A": {"KTa₀.₅Sb₀.₅O₃": 22.0, "Sr₀.₅Ca₀.₅Zr₀.₂₅Ti₀.₇₅O₃": 25.6}, "atoms_held": [1, 3, 6, 8, 11, 14, 17, 20, 23, 26, 29, 31, 34, 36, 39, 42, 45, 48, 51, 53, 56, 59, 63, 66, 70, 73, 76, 79, 82, 85, 89, 92, 95, 98, 102, 105, 108, 111, 115, 118], "structure_before_relaxing_A": {"symbols": ["O", "O", "O", "O", "O", "O", "O", "O", "O", "O", "O", "O", "O", "O", "O", "O", "O", "O", "O", "O", "O", "O", "O", "O", "O", "O", "O", "O", "O", "O", "O", "O", "O", "Ta", "Ta", "Ta", "Sb", "Sb", "Sb", "Sb", "Sb", "Ta", "Ta", "Ta", "K", "K", "K", "K", "K", "K", "K", "K", "K", "K", "K", "O", "O", "O", "O", "O", "O", "O", "O", "O", "O", "O", "O", "O", "O", "O", "O", "O", "O", "O", "O", "O", "O", "O", "O", "O", "O", "O", "O", "O", "O", "O", "O", "O", "O", "O", "O", "O", "O", "O", "Zr", "Zr", "Zr", "Ti", "Ti", "Ti", "Ti", "Ti", "Ti", "Ti", "Ti", "Ti", "Ti", "Sr", "Sr", "Sr", "Ca", "Ca", "Ca", "Sr", "Sr", "Sr", "Sr", "Ca", "Ca", "Ca"], "cell": [[5.532, 0.0, 0.0], [0.0, 5.532, 0.0], [-0.033624, 0.048968, 47.548719]], "positions": [[1.384712, 1.385029, 6e-06], [1.384945, 1.385029, 7.995558], [1.385178, 1.385029, 15.99111], [4.147197, 1.384703, 7.995542], [4.14743, 1.384703, 15.991094], [1.385036, 4.147297, 1.1e-05], [1.385269, 4.147297, 7.995563], [1.385502, 4.147297, 15.991115], [4.147521, 4.146971, 7.995546], [4.147754, 4.146971, 15.991098], [3.5e-05, 5.531936, 1.997106], [0.000268, 5.531936, 9.992658], [0.000501, 5.531936, 17.98821], [2.766082, 2.765936, 2.00067], [2.766315, 2.765936, 9.996222], [2.766548, 2.765936, 17.991774], [1.381081, 1.381297, 3.997766], [1.381314, 1.381297, 11.993318], [1.381547, 1.381297, 19.98887], [4.150828, 1.380971, 3.997782], [4.151061, 1.380971, 11.993334], [4.151294, 1.380971, 19.988886], [1.381405, 4.151029, 3.99777], [1.381638, 4.151029, 11.993322], [1.381871, 4.151029, 19.988874], [4.151153, 4.150703, 3.997787], [4.151386, 4.150703, 11.993339], [4.151619, 4.150703, 19.988891], [0.000198, 5.532064, 5.998446], [0.000431, 5.532064, 13.993998], [2.766152, 2.766064, 5.994882], [2.766385, 2.766064, 13.990434], [2.766618, 2.766064, 21.985986], [-0.0, 0.0, -0.0], [0.000233, 5.532, 7.995552], [0.000466, 5.532, 15.991104], [2.766233, 2.766, 7.995552], [2.766466, 2.766, 15.991104], [0.000117, 5.532, 3.997776], [0.00035, 5.532, 11.993328], [0.000583, 5.532, 19.98888], [2.766117, 2.766, 3.997776], [2.76635, 2.766, 11.993328], [2.766583, 2.766, 19.98888], [2.766043, 5.531967, 1.998894], [2.766276, 5.531967, 9.994446], [2.766509, 5.531967, 17.989998], [7.4e-05, 2.765967, 1.998882], [0.000307, 2.765967, 9.994434], [0.00054, 2.765967, 17.989986], [2.76619, 5.532033, 5.996659], [2.766423, 5.532033, 13.992211], [0.00016, 2.766033, 5.99667], [0.000393, 2.766033, 13.992222], [0.000626, 2.766033, 21.987774], [1.150476, 1.707511, 23.591008], [1.139933, 1.722578, 31.455916], [1.12939, 1.737645, 39.320824], [3.828899, 1.163925, 23.890339], [3.818356, 1.178992, 31.755247], [3.807813, 1.194059, 39.620155], [3.79727, 1.209126, 47.485063], [1.699112, 4.375609, 24.017651], [1.688569, 4.390676, 31.882559], [1.678026, 4.405743, 39.747467], [4.377535, 3.832023, 24.316982], [4.366992, 3.84709, 32.18189], [4.356449, 3.862157, 40.046798], [4.37953, 3.828256, 0.362987], [0.146611, 0.348896, 25.992387], [0.136068, 0.363963, 33.857295], [0.125525, 0.37903, 41.722203], [2.510475, 2.544634, 25.941447], [2.499932, 2.559701, 33.806355], [2.489389, 2.574768, 41.671263], [1.243392, 1.528013, 28.204614], [1.232849, 1.54308, 36.069522], [1.222306, 1.558147, 43.93443], [4.039132, 1.293609, 27.955335], [4.028589, 1.308676, 35.820243], [4.018046, 1.323743, 43.685151], [1.478335, 4.260992, 27.817563], [1.467792, 4.276059, 35.682471], [1.457249, 4.291126, 43.547379], [4.274075, 4.026588, 27.568284], [4.263532, 4.041655, 35.433192], [4.252989, 4.056722, 43.2981], [5.3814, 5.190638, 21.915603], [5.370857, 5.205705, 29.780511], [5.360314, 5.220772, 37.645419], [5.349771, 5.235839, 45.510327], [3.006992, 3.009967, 29.831451], [2.996449, 3.025034, 37.696359], [2.985906, 3.040101, 45.561267], [-0.001995, 5.535767, 23.953995], [-0.012538, 5.550834, 31.818903], [-0.023081, 5.565901, 39.683811], [2.764005, 2.769767, 23.953995], [2.753462, 2.784834, 31.818903], [2.742919, 2.799901, 39.683811], [2.766, 2.766, -0.0], [-0.007266, 5.5433, 27.886449], [-0.017809, 5.558367, 35.751357], [-0.028352, 5.573434, 43.616265], [2.758734, 2.7773, 27.886449], [2.748191, 2.792367, 35.751357], [2.737648, 2.807434, 43.616265], [2.829227, 5.501241, 25.973239], [2.818684, 5.516308, 33.838147], [2.808141, 5.531375, 41.703055], [0.105625, 2.738239, 26.028042], [0.095082, 2.753306, 33.89295], [0.084539, 2.768373, 41.757858], [2.698784, 0.038293, 21.934751], [2.688241, 0.05336, 29.799659], [2.677698, 0.068427, 37.664567], [2.667155, 0.083494, 45.529475], [5.411842, 2.816362, 29.744857], [5.401299, 2.831429, 37.609765], [5.390756, 2.846496, 45.474673]]}, "structure_after_relaxing_A": {"symbols": ["O", "O", "O", "O", "O", "O", "O", "O", "O", "O", "O", "O", "O", "O", "O", "O", "O", "O", "O", "O", "O", "O", "O", "O", "O", "O", "O", "O", "O", "O", "O", "O", "O", "Ta", "Ta", "Ta", "Sb", "Sb", "Sb", "Sb", "Sb", "Ta", "Ta", "Ta", "K", "K", "K", "K", "K", "K", "K", "K", "K", "K", "K", "O", "O", "O", "O", "O", "O", "O", "O", "O", "O", "O", "O", "O", "O", "O", "O", "O", "O", "O", "O", "O", "O", "O", "O", "O", "O", "O", "O", "O", "O", "O", "O", "O", "O", "O", "O", "O", "O", "O", "Zr", "Zr", "Zr", "Ti", "Ti", "Ti", "Ti", "Ti", "Ti", "Ti", "Ti", "Ti", "Ti", "Sr", "Sr", "Sr", "Ca", "Ca", "Ca", "Sr", "Sr", "Sr", "Sr", "Ca", "Ca", "Ca"], "cell": [[5.532, 0.0, 0.0], [0.0, 5.532, 0.0], [-0.033624, 0.048968, 47.548719]], "positions": [[1.37834, 1.372842, -0.246478], [1.384945, 1.385029, 7.995558], [1.378851, 1.388131, 15.963776], [4.147197, 1.384703, 7.995542], [4.145572, 1.386202, 15.975341], [1.353073, 4.098392, -0.093066], [1.385269, 4.147297, 7.995563], [1.380194, 4.152726, 15.975042], [4.147521, 4.146971, 7.995546], [4.14731, 4.151573, 15.987606], [0.033709, 5.574959, 1.984109], [0.000268, 5.531936, 9.992658], [0.01577, 5.558034, 17.966405], [2.737166, 2.717658, 1.973123], [2.766315, 2.765936, 9.996222], [2.741012, 2.754194, 17.963621], [1.379163, 1.379195, 4.003276], [1.381314, 1.381297, 11.993318], [1.419359, 1.33756, 20.049414], [4.152535, 1.37862, 3.979391], [4.151061, 1.380971, 11.993334], [4.150754, 1.395521, 19.970994], [1.3811, 4.152114, 3.969431], [1.381638, 4.151029, 11.993322], [1.360007, 4.150419, 19.973935], [4.152285, 4.151328, 3.948928], [4.151386, 4.150703, 11.993339], [4.097646, 4.207455, 19.917062], [-0.004755, 5.523615, 5.992686], [0.000431, 5.532064, 13.993998], [2.770977, 2.772095, 5.989868], [2.766385, 2.766064, 13.990434], [2.827831, 2.836575, 21.921072], [-0.003555, 0.01093, 0.017975], [0.000233, 5.532, 7.995552], [-0.000675, 5.537779, 15.965361], [2.766233, 2.766, 7.995552], [2.762331, 2.769155, 15.987335], [0.000611, 5.53191, 3.999839], [0.00035, 5.532, 11.993328], [-0.011547, 5.539345, 19.931159], [2.762407, 2.759859, 3.964785], [2.76635, 2.766, 11.993328], [2.765697, 2.787585, 19.99831], [2.764011, 5.53367, 1.964377], [2.766276, 5.531967, 9.994446], [2.759659, 5.541545, 17.950243], [-0.001538, 2.772123, 1.958701], [0.000307, 2.765967, 9.994434], [-0.006387, 2.774132, 17.966572], [2.766639, 5.53013, 5.989202], [2.766423, 5.532033, 13.992211], [-0.000874, 2.765906, 5.988933], [0.000393, 2.766033, 13.992222], [-0.0173, 2.765046, 22.017508], [1.26125, 1.607697, 23.905269], [1.139933, 1.722578, 31.455916], [1.126297, 1.738488, 39.334291], [3.886832, 1.183788, 23.965863], [3.818356, 1.178992, 31.755247], [3.804282, 1.189977, 39.617285], [4.129809, 1.454458, 47.401179], [1.713419, 4.345413, 23.96063], [1.688569, 4.390676, 31.882559], [1.6749, 4.403722, 39.760938], [4.357583, 3.861135, 24.363192], [4.366992, 3.84709, 32.18189], [4.357196, 3.861914, 40.059662], [4.106691, 4.156773, 0.04779], [0.171445, 0.278031, 26.025049], [0.136068, 0.363963, 33.857295], [0.088667, 0.373404, 41.741544], [2.537618, 2.608443, 25.996238], [2.499932, 2.559701, 33.806355], [2.489972, 2.579791, 41.682655], [1.258678, 1.564316, 28.224097], [1.232849, 1.54308, 36.069522], [1.126387, 1.599375, 43.940121], [4.054888, 1.285496, 27.953999], [4.028589, 1.308676, 35.820243], [3.925545, 1.252611, 43.691024], [1.529606, 4.288938, 27.882869], [1.467792, 4.276059, 35.682471], [1.461808, 4.345619, 43.576443], [4.321311, 4.014456, 27.605714], [4.263532, 4.041655, 35.433192], [4.263801, 3.99439, 43.373026], [5.453207, 5.473027, 21.890844], [5.374869, 5.207429, 29.797053], [5.360314, 5.220772, 37.645419], [5.372171, 5.329722, 45.579196], [3.024633, 3.006896, 29.854813], [2.996449, 3.025034, 37.696359], [2.883831, 2.967827, 45.557873], [0.006957, 5.496749, 23.981767], [-0.012538, 5.550834, 31.818903], [-0.0144, 5.572137, 39.686216], [2.747562, 2.729921, 24.082163], [2.753462, 2.784834, 31.818903], [2.756256, 2.799052, 39.696394], [2.783497, 2.804392, 0.017585], [-0.070072, 5.476513, 27.893876], [-0.017809, 5.558367, 35.751357], [0.064603, 5.622269, 43.639573], [2.687387, 2.759905, 27.950256], [2.748191, 2.792367, 35.751357], [2.837466, 2.792601, 43.633322], [2.79643, 5.481497, 25.980674], [2.818684, 5.516308, 33.838147], [2.850469, 5.51324, 41.712375], [0.044296, 2.649331, 26.0363], [0.095082, 2.753306, 33.89295], [0.136152, 2.791307, 41.778967], [2.73811, 0.043498, 22.005726], [2.67447, 0.053003, 29.814278], [2.677698, 0.068427, 37.664567], [2.734175, 0.053655, 45.579306], [5.388737, 2.799995, 29.763002], [5.401299, 2.831429, 37.609765], [5.490497, 2.888568, 45.603501]]}}, "run_times": ["r²SCAN relaxation of a strained layer in the DFT code, 4 runs (20 atoms): 34 to 195 s each on 16 vCPUs (AMD EPYC, Intel Xeon).", "r²SCAN bands and permittivity of a strained layer in the DFT code (20 atoms): 222 s on 16 vCPUs (Intel Xeon).", "r²SCAN, HSE06, dielectric-dependent hybrid and spin–orbit levels of a strained layer in the DFT code, 2 runs (20 atoms): 101 to 123 s each on 16 vCPUs (AMD EPYC).", "r²SCAN bands and permittivity of a strained layer in the DFT code (20 atoms): 226 s on 16 vCPUs (AMD EPYC).", "r²SCAN relaxation of the superlattice (120 atoms): 288 s on 16 vCPUs (AMD EPYC)."]}